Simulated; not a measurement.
{"formula": "Pb2CeFeO6", "space_group": "R3", "property": "band gap", "method": {"name": "HSE06, without phonons or spin–orbit coupling, but for the values that name the coupling", "program": "dft", "known_error": "In our tests on 44 magnetic insulators of 3d metals, HSE06 missed the measured gap, mostly an edge of absorption, by 0.7 eV on average, and was usually too wide."}, "notes": ["Whether the gap is direct is judged in the zone of the magnetic cell, which is twice as large as the crystal's primitive cell and folds its bands.", "HSE06 can hold up moments and open a false gap in a compound that is really a metal, as many with one d electron or a mixed valence are.", "That is with the moments along c, and is only an estimate, since a magnet's band edges may be other states in the two methods.", "The remaining notes are on the crystal's structure and ground state.", "r²SCAN+U can choose the wrong magnetic order, or give one to a crystal that really has none."], "values": {"band_gap_eV": 0.92, "gap_type": "indirect", "least_direct_gap_eV": 1.27, "band_gap_with_spin_orbit_eV": 0.91, "sizes_of_the_largest_moments_within_atomic_spheres_μB": {"Fe": 4.02, "Pb": 0.15, "O": 0.11}}, "structure": {"cell": {"a": 5.806, "c": 14.737}, "sites": [["Pb", "3a", 0, 0, 0], ["Pb", "3a", 0, 0, 0.4876], ["Ce", "3a", 0, 0, 0.2211], ["Fe", "3a", 0, 0, 0.7183], ["O", "9b", 0.0784, 0.7085, 0.293], ["O", "9b", 0.098, 0.337, 0.7845]], "relaxed_in": "r²SCAN+U (U = 1 eV on Ce and 2.5 eV on Fe)", "starting_structure": "a calculated one from the Alexandria database"}, "ground_state": {"method": "r²SCAN+U", "program": "dft", "energy_above_hull_meV_per_atom": 198, "band_gap_eV": 0.28, "band_gap_with_spin_orbit_eV": 0.27, "magnetic_order": "antiferromagnetic"}, "notes_on_the_results": {"notes": ["The gap with spin–orbit coupling is HSE06's, less the 0.01 eV that the coupling takes from the gap in r²SCAN+U on this structure.", "The coupling changes the ground state's gap by at most a third, and on average narrows its direct gaps by under a third of the least one, so the bands are taken not to be inverted by it."]}, "run_times": {"this_property": ["HSE06 single point with band energies, 3 runs (20 atoms, 32 k-points, spin-polarised): from 4.3 min (bands at 3 k-points) to 6.6 min (bands at 7 k-points) on 16 vCPUs (Intel Xeon), summing to 16 min.", "PBEsol+U single point, 2 runs (20 atoms, 16 k-points, spin-polarised): 22 to 24 s each on 4 vCPUs (Intel Xeon).", "PBEsol+U search for the lowest filling of the orbitals (20 atoms, 16 k-points, spin-polarised, light settings): 16 s on 4 vCPUs (Intel Xeon).", "Together these used 4.4 vCPU-hours."]}}